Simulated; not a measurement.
{"material": "Pt₃Sn(111) on SiO₂(101) (α-cristobalite structure)", "family": "metal films on oxides and halides", "design": {"metal": "Pt3Sn(111)", "substrate": "cristobalite-SiO2(101)"}, "interface": "Pt₃Sn(111) on SiO₂(101) (α-cristobalite structure)", "metal_structure": "L1₂", "model": "A clean film on a clean face, at 0 K. It is strained to a common cell with at least six of its atoms to a layer, and never to a smaller one or a multiple of that, even where the two lattices match, so it usually meets the face at many different sites. The work of adhesion is the work to part them, or twice the metal's surface energy if that is less. The contact angle follows from it by the Young–Dupré equation.", "method": "r²SCAN+rVV10 with PAW, in the DFT code. The learned potential PET-MAD searched for the face's reconstruction and the film's placing, and DFT relaxed the lowest that it found, with the ceramic's lower half held and the film's outer layers rigid. There is no dipole correction. The search had left different reconstructions on the slab's top and its underside, and the film was laid on each. The first is the top's, and the second is the underside's, copied to the top. The work is counted from the more stable interface, which is the second, to the lower of the two bare slabs and of the two free films. The structures, the distances and the work before the sides relax are that interface's. The ceramic's surface energy is that of a slab with the lower of those two reconstructions on both sides, by r²SCAN+rVV10, with its own PAW datasets and a smooth cutoff centred on 540 eV. Each material's crystal, the ceramic's surface energy and the metal's were calculated once beforehand, and aren't among this design's timed runs. The crystals are from the DFT code, and a surface energy whose method isn't given above is from the DFT code.", "check_against_measurements": {"summary": "The work of adhesion was compared with published wetting, mostly read at second hand (Harding 1970, Ogino 1973, Li 1992, Gladkikh 2015, and others). Nearly all is of liquid drops, whose works were divided by 0.78, the median ratio of the liquids' measured tensions to the calculated surface energies. On 46 pairs, changes were 0.73 J/m² off, against 0.84 for predicting none, but changes of substrate alone were no better than predicting none, and Fe, Co and Ni on silica came out about 1 J/m² too low. So the least change is supported only for a change of metal. A single contact angle, fitted to all pairs, does better, at 0.60. Pairs that reacted in the laboratory were left out, though some are allowed here, such as Ti on MgO. The angle was not scored, and the height and the barrier are unchecked. Three pairs that were found later, on Y₂O₃ and BaTiO₃, were missed by 0.4 to 0.6 J/m², and leave those figures nearly as they are. Only 16 of the listed crystals were compared, so the rest are unchecked, as are films of Sb, Bi and compounds.", "properties": {"work of adhesion": {"bar": "missed, with an error in a change of 0.73 J/m² where at most 0.45 was allowed, and 73% of signs right where 80% were needed", "least_change_taken_as_resolved": "0.8 J/m²"}}, "failed": {"a work of adhesion's change between two substrates": "an error in a change of 0.68 J/m², against a bar of 0.45 and 0.60 for predicting no change"}}, "warnings": ["The film is perfectly ordered, and none of its elements is let gather at a face. Its contact angle is only formal."], "caution": "Some of these results are doubtful; see the notes after them.", "work_of_adhesion_J_per_m2": null, "work_to_part_J_per_m2": null, "work_to_part_before_sides_relax_J_per_m2": null, "work_to_part_by_PET_MAD_J_per_m2": null, "given_back_as_sides_relax_J_per_m2": null, "contact_angle_degrees": null, "metal_surface_energy_J_per_m2": 1.71, "ceramic_surface_energy_mean_of_both_faces_J_per_m2": 0.78, "first_layer_above_highest_ceramic_atom_angstrom": null, "first_layer_to_nearest_ceramic_atom": null, "in_the_top_angstrom_of_a_cell_of_the_bare_face": "1 O, for the reconstruction under the film", "area_angstrom2": 81.6, "film_principal_strains": [-0.0028, -0.02], "angle_as_laid_between_film_shortest_in_plane_bond_and_face_shortest_repeat_degrees": 29.6, "k_mesh": [3, 3, 1], "electron_barrier_with_HSE06_edges_eV": null, "ceramic_HSE06_gap_on_its_mesh_eV": 7.63, "barrier_range_over_the_middle_atoms_eV": null, "barrier_definition": "The bulk's HSE06 conduction edge, lined up on the electrostatic potential at the slab's middle atoms, less the slab's r²SCAN+rVV10 Fermi level. The range is the span of those atoms' line-ups. That span is between single sites of a thin, relaxed slab, and isn't the mean's error. In 173 test designs the innermost atoms alone moved the mean by at most about 0.25 eV.", "crystals": ["SiO₂ is indexed in P41212, with a = 4.897 Å, c = 6.746 Å, as DFT relaxed it. It started from the Crystallography Open Database's entry 9009686, which PET-MAD relaxed first.", "Pt₃Sn is indexed in Pm-3m, with a = 4.010 Å, as DFT relaxed it. It started from the Crystallography Open Database's entry 1523555, which PET-MAD relaxed first."], "structure_relaxed_by_PET_MAD": {"cell_angstrom": [[-8.336, 4.897, 0.0], [-8.336, -4.897, 0.0], [0.0, 0.0, 36.424]], "elements": ["O", "O", "O", "O", "Si", "Si", "O", "O", "Si", "Si", "O", "O", "O", "O", "Si", "Si", "O", "O", "Si", "Si", "O", "O", "O", "O", "O", "O", "O", "O", "Si", "Si", "O", "O", "Si", "Si", "O", "O", "O", "O", "Si", "Si", "O", "O", "Si", "Si", "O", "O", "O", "O", "O", "O", "O", "O", "Si", "Si", "O", "O", "Si", "Si", "O", "O", "O", "O", "Si", "Si", "O", "O", "Si", "Si", "O", "O", "O", "O", "O", "O", "O", "O", "Si", "Si", "O", "O", "Si", "Si", "O", "O", "O", "O", "Si", "Si", "O", "O", "Si", "Si", "O", "O", "O", "O", "Pt", "Pt", "Pt", "Pt", "Pt", "Pt", "Pt", "Pt", "Pt", "Sn", "Sn", "Sn", "Pt", "Pt", "Pt", "Pt", "Pt", "Pt", "Pt", "Pt", "Pt", "Sn", "Sn", "Sn", "Pt", "Pt", "Pt", "Pt", "Pt", "Pt", "Pt", "Pt", "Pt", "Sn", "Sn", "Sn", "Pt", "Pt", "Pt", "Pt", "Pt", "Pt", "Pt", "Pt", "Pt", "Sn", "Sn", "Sn"], "positions_angstrom": [[-5.527, 2.805, 5.5], [-5.527, -2.092, 5.5], [-7.74, -3.398, 6.55], [-7.74, 1.498, 6.55], [-8.752, -3.938, 7.697], [-8.752, 0.959, 7.697], [-9.18, -0.573, 7.425], [-9.18, 4.324, 7.425], [-13.265, -1.136, 6.72], [-4.929, -1.136, 6.72], [-5.401, 0.38, 6.678], [-13.737, 0.38, 6.678], [-5.673, 2.808, 7.857], [-5.673, -2.089, 7.857], [-6.161, 1.785, 6.639], [-6.161, -3.112, 6.639], [-10.084, -3.034, 7.692], [-10.084, 1.863, 7.692], [-10.458, -1.474, 7.845], [-10.458, 3.423, 7.845], [-11.669, -1.141, 6.838], [-3.333, -1.141, 6.838], [-7.99, 1.087, 9.103], [-7.99, -3.81, 9.103], [-10.878, -1.165, 9.364], [-2.543, -1.165, 9.364], [-5.753, 1.016, 10.438], [-14.089, 1.016, 10.438], [-7.338, 0.741, 10.53], [-7.338, -4.156, 10.53], [-7.6, 4.087, 10.88], [-7.6, -0.81, 10.88], [-11.242, -1.03, 10.928], [-2.906, -1.03, 10.928], [-3.278, 0.513, 11.217], [-11.613, 0.513, 11.217], [-12.52, -1.937, 11.312], [-4.184, -1.937, 11.312], [-4.594, 1.408, 11.488], [-12.93, 1.408, 11.488], [-8.035, 1.65, 11.67], [-8.035, -3.246, 11.67], [-8.396, -1.706, 11.965], [-8.396, 3.191, 11.965], [-9.984, -1.459, 11.833], [-9.984, 3.438, 11.833], [-5.13, 1.15, 12.996], [-13.461, 1.152, 12.999], [-7.962, 3.583, 13.47], [-7.956, -1.313, 13.469], [-3.061, 1.038, 14.625], [-11.404, 1.033, 14.649], [-4.646, 0.78, 14.481], [-12.988, 0.78, 14.488], [-13.312, -0.771, 14.804], [-4.964, -0.772, 14.8], [-8.477, -1.02, 14.964], [-8.481, 3.87, 14.968], [-8.881, -4.372, 15.165], [-8.883, 0.529, 15.156], [-9.775, -1.913, 15.326], [-9.784, 2.984, 15.332], [-10.151, -3.463, 15.557], [-10.151, 1.432, 15.57], [-5.447, 1.666, 15.572], [-13.793, 1.671, 15.573], [-5.706, 3.217, 15.92], [-5.703, -1.671, 15.917], [-7.285, 3.505, 15.987], [-7.28, -1.371, 15.989], [-2.192, 1.26, 17.123], [-10.507, 1.25, 17.14], [-13.425, -1.35, 17.375], [-5.088, -1.34, 17.373], [-9.766, -3.589, 19.662], [-9.781, 1.296, 19.696], [-2.632, 0.967, 18.632], [-10.966, 0.965, 18.645], [-11.354, -0.588, 18.832], [-2.997, -0.59, 18.818], [-15.277, -0.728, 19.927], [-6.927, -0.689, 19.797], [-7.389, 0.452, 18.685], [-15.834, 0.194, 18.671], [-7.721, 2.79, 20.128], [-7.643, -2.107, 19.578], [-8.191, 1.285, 19.872], [-8.171, -3.6, 19.696], [-3.91, 1.866, 19.054], [-12.248, 1.873, 19.043], [-12.677, -1.5, 18.779], [-4.33, -1.489, 18.774], [-13.7, -0.999, 19.944], [-5.346, -0.952, 19.932], [-7.631, 0.202, 21.013], [-15.846, 0.441, 20.996], [-13.163, 0.675, 24.008], [-15.94, 5.564, 23.985], [-18.68, 0.669, 24.0], [-14.363, -1.859, 23.985], [-17.125, 3.007, 23.991], [-11.585, 3.038, 24.007], [-19.914, 3.209, 23.999], [-14.362, 3.22, 23.987], [-8.804, 3.223, 24.002], [-15.83, 0.667, 23.473], [-10.296, 0.675, 23.618], [-13.035, 5.578, 23.612], [-15.752, 2.266, 26.289], [-10.2, 2.265, 26.295], [-21.31, 2.263, 26.284], [-17.209, -0.113, 26.294], [-11.65, -0.11, 26.282], [-14.43, 4.789, 26.279], [-14.455, -0.203, 26.293], [-17.232, 4.703, 26.284], [-11.676, 4.703, 26.289], [-18.571, 2.294, 26.236], [-13.024, 2.294, 26.237], [-7.462, 2.284, 26.22], [-15.808, -1.004, 28.609], [-18.586, 3.892, 28.609], [-13.029, 3.892, 28.609], [-14.418, 1.444, 28.609], [-8.861, 1.444, 28.609], [-19.976, 1.444, 28.609], [-17.197, 1.444, 28.609], [-11.64, 1.444, 28.609], [-14.418, 6.341, 28.609], [-13.029, -1.004, 28.609], [-15.808, 3.892, 28.609], [-10.251, 3.892, 28.609], [-13.029, 0.628, 30.924], [-15.808, 5.525, 30.924], [-18.586, 0.628, 30.924], [-14.418, -1.821, 30.924], [-17.197, 3.076, 30.924], [-11.64, 3.076, 30.924], [-19.976, 3.076, 30.924], [-14.418, 3.076, 30.924], [-8.861, 3.076, 30.924], [-15.808, 0.628, 30.924], [-10.251, 0.628, 30.924], [-13.029, 5.525, 30.924]]}, "structure_relaxed_by_DFT": {"cell_angstrom": [[-8.336, 4.897, 0.0], [-8.336, -4.897, 0.0], [0.0, 0.0, 36.424]], "elements": ["O", "O", "O", "O", "Si", "Si", "O", "O", "Si", "Si", "O", "O", "O", "O", "Si", "Si", "O", "O", "Si", "Si", "O", "O", "O", "O", "O", "O", "O", "O", "Si", "Si", "O", "O", "Si", "Si", "O", "O", "O", "O", "Si", "Si", "O", "O", "Si", "Si", "O", "O", "O", "O", "O", "O", "O", "O", "Si", "Si", "O", "O", "Si", "Si", "O", "O", "O", "O", "Si", "Si", "O", "O", "Si", "Si", "O", "O", "O", "O", "O", "O", "O", "O", "Si", "Si", "O", "O", "Si", "Si", "O", "O", "O", "O", "Si", "Si", "O", "O", "Si", "Si", "O", "O", "O", "O", "Pt", "Pt", "Pt", "Pt", "Pt", "Pt", "Pt", "Pt", "Pt", "Sn", "Sn", "Sn", "Pt", "Pt", "Pt", "Pt", "Pt", "Pt", "Pt", "Pt", "Pt", "Sn", "Sn", "Sn", "Pt", "Pt", "Pt", "Pt", "Pt", "Pt", "Pt", "Pt", "Pt", "Sn", "Sn", "Sn", "Pt", "Pt", "Pt", "Pt", "Pt", "Pt", "Pt", "Pt", "Pt", "Sn", "Sn", "Sn"], "positions_angstrom": [[-5.527, 2.805, 5.5], [-5.527, -2.092, 5.5], [-7.74, -3.398, 6.55], [-7.74, 1.498, 6.55], [-8.752, -3.938, 7.697], [-8.752, 0.959, 7.697], [-9.18, -0.573, 7.425], [-9.18, 4.324, 7.425], [-13.265, -1.136, 6.72], [-4.929, -1.136, 6.72], [-5.401, 0.38, 6.678], [-13.737, 0.38, 6.678], [-5.673, 2.808, 7.857], [-5.673, -2.089, 7.857], [-6.161, 1.785, 6.639], [-6.161, -3.112, 6.639], [-10.084, -3.034, 7.692], [-10.084, 1.863, 7.692], [-10.458, -1.474, 7.845], [-10.458, 3.423, 7.845], [-11.669, -1.141, 6.838], [-3.333, -1.141, 6.838], [-7.99, 1.087, 9.103], [-7.99, -3.81, 9.103], [-10.878, -1.165, 9.364], [-2.543, -1.165, 9.364], [-5.753, 1.016, 10.438], [-14.089, 1.016, 10.438], [-7.338, 0.741, 10.53], [-7.338, -4.156, 10.53], [-7.6, 4.087, 10.88], [-7.6, -0.81, 10.88], [-11.242, -1.03, 10.928], [-2.906, -1.03, 10.928], [-3.278, 0.513, 11.217], [-11.613, 0.513, 11.217], [-12.52, -1.937, 11.312], [-4.184, -1.937, 11.312], [-4.594, 1.408, 11.488], [-12.93, 1.408, 11.488], [-8.035, 1.65, 11.67], [-8.035, -3.246, 11.67], [-8.396, -1.706, 11.965], [-8.396, 3.191, 11.965], [-9.984, -1.459, 11.833], [-9.984, 3.438, 11.833], [-5.139, 1.149, 12.989], [-13.475, 1.148, 12.989], [-7.958, 3.581, 13.465], [-7.952, -1.316, 13.464], [-3.046, 1.022, 14.579], [-11.398, 1.036, 14.598], [-4.637, 0.769, 14.471], [-12.986, 0.773, 14.478], [-13.308, -0.779, 14.783], [-4.965, -0.783, 14.776], [-8.474, -1.031, 14.965], [-8.473, 3.858, 14.97], [-8.873, -4.384, 15.16], [-8.887, 0.518, 15.147], [-9.772, -1.93, 15.313], [-9.778, 2.971, 15.324], [-10.154, -3.481, 15.543], [-10.16, 1.42, 15.554], [-5.419, 1.658, 15.568], [-13.781, 1.663, 15.567], [-5.688, 3.21, 15.914], [-5.691, -1.677, 15.911], [-7.271, 3.484, 15.974], [-7.273, -1.383, 15.981], [-2.231, 1.233, 17.09], [-10.558, 1.224, 17.102], [-13.396, -1.343, 17.353], [-5.06, -1.332, 17.349], [-9.752, -3.568, 19.606], [-9.775, 1.32, 19.633], [-2.637, 0.958, 18.62], [-10.98, 0.957, 18.63], [-11.343, -0.6, 18.826], [-2.985, -0.604, 18.812], [-15.285, -0.726, 19.91], [-6.934, -0.695, 19.736], [-7.378, 0.474, 18.64], [-15.849, 0.16, 18.626], [-7.717, 2.785, 20.103], [-7.614, -2.119, 19.433], [-8.191, 1.286, 19.84], [-8.157, -3.6, 19.637], [-3.921, 1.853, 19.028], [-12.265, 1.862, 19.021], [-12.674, -1.506, 18.777], [-4.327, -1.493, 18.772], [-13.707, -0.994, 19.916], [-5.355, -0.939, 19.9], [-7.673, 0.159, 20.947], [-15.837, 0.472, 20.941], [-13.025, 0.657, 23.695], [-15.789, 5.545, 23.718], [-18.559, 0.652, 23.693], [-14.453, -1.77, 23.694], [-17.221, 3.094, 23.701], [-11.674, 3.11, 23.696], [-19.992, 3.069, 23.69], [-14.441, 3.056, 23.703], [-8.883, 3.066, 23.704], [-15.813, 0.638, 23.454], [-10.271, 0.644, 23.518], [-13.025, 5.545, 23.518], [-15.828, 2.271, 26.05], [-10.278, 2.273, 26.046], [-21.384, 2.27, 26.039], [-17.198, -0.18, 26.043], [-11.642, -0.188, 26.037], [-14.418, 4.713, 26.035], [-14.426, -0.163, 26.045], [-17.205, 4.734, 26.034], [-11.648, 4.734, 26.034], [-18.596, 2.272, 25.948], [-13.04, 2.271, 25.954], [-7.482, 2.273, 25.947], [-15.816, -0.992, 28.365], [-18.594, 3.904, 28.365], [-13.037, 3.904, 28.365], [-14.426, 1.456, 28.365], [-8.869, 1.456, 28.365], [-19.984, 1.456, 28.365], [-17.205, 1.456, 28.365], [-11.648, 1.456, 28.365], [-14.426, 6.353, 28.365], [-13.037, -0.992, 28.365], [-15.816, 3.904, 28.365], [-10.259, 3.904, 28.365], [-13.037, 0.64, 30.68], [-15.816, 5.537, 30.68], [-18.594, 0.64, 30.68], [-14.426, -1.809, 30.68], [-17.205, 3.088, 30.68], [-11.648, 3.088, 30.68], [-19.984, 3.088, 30.68], [-14.426, 3.088, 30.68], [-8.869, 3.088, 30.68], [-15.816, 0.64, 30.68], [-10.259, 0.64, 30.68], [-13.037, 5.537, 30.68]]}, "notes_on_the_results": {"warnings": ["The face's reconstructions come from short searches, so the film or the bare face may prefer yet another."], "why_null": "Values of work_of_adhesion_J_per_m2, work_to_part_J_per_m2, work_to_part_before_sides_relax_J_per_m2, work_to_part_by_PET_MAD_J_per_m2, given_back_as_sides_relax_J_per_m2, contact_angle_degrees, first_layer_above_highest_ceramic_atom_angstrom, first_layer_to_nearest_ceramic_atom, electron_barrier_with_HSE06_edges_eV and barrier_range_over_the_middle_atoms_eV that aren't known to be sound are left out."}, "run_times": ["search of a film's placings with PET-MAD (144 atoms): 116 s on 16 vCPUs (AMD EPYC).", "r²SCAN+rVV10 relaxation of a slab, 5 runs (48 to 144 atoms): 89 to 528 s each on 16 vCPUs (AMD EPYC, Intel Xeon).", "r²SCAN+rVV10 single point of a bare slab, 2 runs (96 atoms): 69 to 78 s each on 16 vCPUs (Intel Xeon).", "r²SCAN+rVV10 single point of a bare film in the DFT code, 2 runs (48 atoms): 51 to 139 s each on 16 vCPUs (AMD EPYC).", "r²SCAN+rVV10 single point of a joined cell, 2 runs (144 atoms): 124 to 138 s each on 16 vCPUs (Intel Xeon).", "r²SCAN+rVV10 single point of a crystal (12 atoms): 11 s on 16 vCPUs (Intel Xeon).", "HSE06 single point of a crystal (12 atoms): 13 s on 16 vCPUs (AMD EPYC).", "search of a film's placings with PET-MAD (144 atoms): 132 s on 16 vCPUs (Intel Xeon).", "r²SCAN+rVV10 relaxation of a joined cell (144 atoms): 762 s on 16 vCPUs (AMD EPYC).", "r²SCAN+rVV10 relaxation of a bare slab, 2 runs (96 atoms): 178 to 200 s each on 16 vCPUs (Intel Xeon).", "r²SCAN+rVV10 relaxation of a bare film in the DFT code, 2 runs (48 atoms): 125 to 143 s each on 16 vCPUs (AMD EPYC)."]}